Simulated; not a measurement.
{"formula": "SrGeN2", "space_group": "P2_1/c", "property": "spin–orbit splittings at the band edges", "method": {"name": "r²SCAN with spin–orbit coupling", "program": "dft", "known_error": "In our tests on 11 semiconductors with no atom heavier than tellurium, r²SCAN's split-off energies were typically 5% under the measured ones (in Carrier and Wei, arXiv:cond-mat/0403409), while its gaps are usually too narrow, and its spin splittings have had only one test against measurement (Sakano et al., arXiv:1205.3005)."}, "notes": ["The bands, and so the gap, were made self-consistent with spin–orbit coupling, with no atom moved.", "The crystal has an inversion, which with time reversal keeps every level twofold, so no band's spins are split.", "Coordinates of k are in the reciprocal axes of the conventional cell.", "The remaining notes are on the crystal's structure and ground state.", "The gap in r²SCAN is typically 20 to 30% too narrow, by our tests."], "structure": {"cell": {"a": 5.958, "b": 7.81, "c": 5.611, "beta": 111.27}, "sites": [["Sr", "4e", 0.1542, 0.0956, 0.3255], ["Ge", "4e", 0.399, 0.6441, 0.4078], ["N", "4e", 0.2731, 0.0795, 0.9237], ["N", "4e", 0.2954, 0.6821, 0.0605]], "relaxed_in": "r²SCAN", "starting_structure": "a calculated one from the Open Quantum Materials Database"}, "values": {"r²SCAN_gap_without_the_coupling_eV": 3.21, "r²SCAN_gap_with_the_coupling_eV": 3.21, "valence_top_at": "near k = (0.17, 0, −0.25)", "conduction_bottom_at": "Γ", "valence_spin_splitting_meV": 0, "valence_spin_splitting_coefficient_α_eV_Å": 0, "conduction_spin_splitting_meV": 0, "conduction_spin_splitting_coefficient_α_eV_Å": 0}, "ground_state": {"method": "r²SCAN", "program": "dft", "energy_above_hull_meV_per_atom": 30, "magnetic_order": "none"}, "notes_on_the_results": {"notes": ["Without the coupling, neither edge is a threefold level that lies clear of the other bands, so no split-off energy is given.", "The remaining notes are on the crystal's structure and ground state.", "The crystal lies 30 meV per atom above another structure of this formula, one from Alexandria in space group C2/c."]}, "run_times": {"this_property": ["r²SCAN+SOC single point with band energies (16 atoms, 40 k-points, with a search for the band edges over many further k-points): 15 s on 16 vCPUs (AMD EPYC)."]}}